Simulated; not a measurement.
{"material": "amorphous SiO₂ on SiGe", "family": "amorphous insulators on silicon, germanium and other cubic channels", "design": {"channel": "SiGe", "host": "Si", "guest": null, "share": 0.4, "nitrogen": 0}, "what": "one periodic stack of amorphous SiO₂ and SiGe(001), with two interfaces", "formula": "Ge44O106Si89", "method": "A stack is periodic, with two abrupt interfaces on SiGe(001), and has no native oxide, interlayer, hydrogen or fixed charge. The insulator has just enough extra anions to take the electrons of the faces' cut bonds. The channel is an unstrained, ordered cell of eight atoms, and not a random alloy. The insulator was melted and quenched between the faces by the learned potential PET-MAD, with every mass set to 25 u, under restraints that keep the channel whole, its back bonds free of anions, the anions apart and the film unpolarised. Then r²SCAN relaxed it for up to about eight steps at one k-point, with the channel's inner planes held, and lined up the two sides by the potentials at their atoms. The insulator's edges are medians over 6 cells of the glass alone, which PET-MAD quenched and r²SCAN relaxed. They are from PBE0 with 1/ε∞ of exact exchange, in one snapshot of PET-MAD's zero-point and 300 K vibrations. The channel's edges are HSE06's at r²SCAN's lattice, with the valence edge raised as spin–orbit coupling raises r²SCAN's. The code is our DFT code, but for the channel's lattice and spin–orbit shift and the glass's ε∞, which are VASP's.", "check_against_measurements": {"summary": "This method failed its check, against internal photoemission from one group on 12 channels and photoemission from seven groups on silicon. Between channels, a change in the insulator's conduction edge over the channel's valence edge was 0.68 eV off (root mean square), where 0.5 was allowed and predicting no change gives 0.70. A change of insulator was 0.69 eV off for electrons, against 0.64, and 0.87 for holes, against 0.92. Without silica, both were about twice as far off as predicting no change. Against internal photoemission, the conduction edges of insulators other than silica lay 0.5 eV too low on silicon, on average, and 0.5 eV too high on germanium. Barriers for holes were 0.7 eV too high on average, and Al₂O₃'s and HfO₂'s on silicon 0.9 to 2.3 eV too high. Nine of the alloy channels weren't compared, SiGe among them. The channel's gap, which the barrier for electrons subtracts, is unchecked, as are the density, the permittivity and the bonds.", "properties": {}}, "caveats": ["The potential feels no long-range field, and it sets where the ions near the interface end up, and so the interface's dipole. Melting eight pairs again in r²SCAN moved their mean barriers by up to 0.7 eV, and the standard errors leave that out.", "A stack has a gap if r²SCAN gives it over 0.3 eV at its one k-point. The others are averaged in, and the mean is unsound if they are the majority.", "By our own rule, a cell is partly crystallised if its cations' strongest Bragg peak is over half a perfect crystal's. Glassy ones have 0.15 to 0.4 of it, and some lie between.", "The hybrid's gaps of these glasses can miss those of real films by about 2 eV either way. Silica's is 9.9 eV against a measured 8.9 (Afanas'ev and Stesmans, 2000)."], "this_stack": {"electron_barrier_ev": 3.507, "hole_barrier_ev": 5.442, "r2scan_gap_at_one_k_point_ev": 0.612}, "mean_of_all_stacks": {"electron_barrier_ev": 3.876, "hole_barrier_ev": 5.073, "percent_with_a_gap": 80.0}, "partly_crystallised": false, "strongest_bragg_peak_of_the_cations": 0.219, "mean_atom_of_the_channel_faces": {"bonds_to_insulator_anions": 2.062, "bonds_to_insulator_cations": 0.0, "bonds_along_the_face": 0.0, "share_with_under_four_bonds": 0.062}, "largest_force_left_ev_angstrom": 0.071, "quench_ps": 13.8, "structure_from_learned_potential": {"lattice_angstrom": [[11.106, 0.0, 0.0], [0.0, 11.106, 0.0], [0.0, 0.0, 33.317]], "sites_fractional": [["Si", 0.9791, 0.9867, 0.423], ["Ge", 0.2142, 0.1913, 0.4167], ["Si", 0.9636, 0.4434, 0.4191], ["Ge", 0.2489, 0.7517, 0.4119], ["Si", 0.5429, 0.0423, 0.42], ["Ge", 0.7455, 0.2504, 0.4051], ["Si", 0.5605, 0.5704, 0.4279], ["Ge", 0.7756, 0.7654, 0.4022], ["Si", 0.1193, 0.3583, 0.3786], ["Ge", 0.3846, 0.1191, 0.3764], ["Si", 0.1121, 0.8801, 0.3758], ["Ge", 0.399, 0.6283, 0.379], ["Si", 0.6113, 0.3955, 0.3791], ["Ge", 0.8851, 0.1147, 0.3732], ["Si", 0.624, 0.8905, 0.3741], ["Ge", 0.8957, 0.6086, 0.3742], ["Si", 0.003, 0.2473, 0.333], ["Ge", 0.2478, 0.9976, 0.3344], ["Si", 0.0086, 0.7469, 0.3333], ["Ge", 0.2513, 0.4983, 0.3383], ["Si", 0.5, 0.2571, 0.3356], ["Ge", 0.7491, 0.0046, 0.3314], ["Si", 0.507, 0.7556, 0.3337], ["Ge", 0.7466, 0.5005, 0.3341], ["Si", 0.1223, 0.125, 0.2917], ["Ge", 0.3778, 0.375, 0.2917], ["Si", 0.1223, 0.625, 0.2917], ["Ge", 0.3778, 0.875, 0.2917], ["Si", 0.6223, 0.125, 0.2917], ["Ge", 0.8778, 0.375, 0.2917], ["Si", 0.6223, 0.625, 0.2917], ["Ge", 0.8778, 0.875, 0.2917], ["Si", 0.0027, 0.0, 0.25], ["Ge", 0.2472, 0.25, 0.25], ["Si", 0.0027, 0.5, 0.25], ["Ge", 0.2472, 0.75, 0.25], ["Si", 0.5027, 0.0, 0.25], ["Ge", 0.7472, 0.25, 0.25], ["Si", 0.5027, 0.5, 0.25], ["Ge", 0.7472, 0.75, 0.25], ["Si", 0.1223, 0.375, 0.2083], ["Ge", 0.3778, 0.125, 0.2083], ["Si", 0.1223, 0.875, 0.2083], ["Ge", 0.3778, 0.625, 0.2083], ["Si", 0.6223, 0.375, 0.2083], ["Ge", 0.8778, 0.125, 0.2083], ["Si", 0.6223, 0.875, 0.2083], ["Ge", 0.8778, 0.625, 0.2083], ["Si", 0.0027, 0.25, 0.1667], ["Ge", 0.2472, 0.0, 0.1667], ["Si", 0.0027, 0.75, 0.1667], ["Ge", 0.2472, 0.5, 0.1667], ["Si", 0.5027, 0.25, 0.1667], ["Ge", 0.7472, 0.0, 0.1667], ["Si", 0.5027, 0.75, 0.1667], ["Ge", 0.7472, 0.5, 0.1667], ["Si", 0.1223, 0.125, 0.125], ["Ge", 0.3778, 0.375, 0.125], ["Si", 0.1223, 0.625, 0.125], ["Ge", 0.3778, 0.875, 0.125], ["Si", 0.6223, 0.125, 0.125], ["Ge", 0.8778, 0.375, 0.125], ["Si", 0.6223, 0.625, 0.125], ["Ge", 0.8778, 0.875, 0.125], ["Si", 0.0088, 0.9956, 0.0853], ["Ge", 0.2409, 0.2565, 0.0823], ["Si", 0.9988, 0.5034, 0.0805], ["Ge", 0.2529, 0.7451, 0.0856], ["Si", 0.5018, 0.0028, 0.0861], ["Ge", 0.7529, 0.2458, 0.0797], ["Si", 0.5114, 0.4909, 0.0839], ["Ge", 0.746, 0.7553, 0.0819], ["Si", 0.1174, 0.3797, 0.0367], ["Ge", 0.3966, 0.1437, 0.0461], ["Si", 0.1293, 0.8702, 0.0451], ["Ge", 0.3831, 0.618, 0.0479], ["Si", 0.6269, 0.3739, 0.0364], ["Ge", 0.8953, 0.1144, 0.0414], ["Si", 0.6119, 0.8835, 0.0426], ["Ge", 0.8846, 0.6426, 0.0385], ["Si", 0.0208, 0.2298, 0.9954], ["Ge", 0.2738, 0.9982, 0.0152], ["Si", 0.0364, 0.7441, 0.9978], ["Ge", 0.2547, 0.5133, 0.0008], ["Si", 0.4698, 0.2849, 0.9955], ["Ge", 0.7426, 0.006, 0.0016], ["Si", 0.5127, 0.7294, 0.0069], ["Ge", 0.7342, 0.5342, 0.9988], ["O", 0.2442, 0.7704, 0.9233], ["Si", 0.5202, 0.0925, 0.7863], ["O", 0.5835, 0.8272, 0.6288], ["O", 0.7665, 0.7921, 0.58], ["O", 0.6631, 0.0685, 0.7816], ["O", 0.5302, 0.4219, 0.577], ["O", 0.6903, 0.6535, 0.8926], ["O", 0.0711, 0.4988, 0.6049], ["O", 0.701, 0.3173, 0.6672], ["O", 0.8999, 0.7035, 0.8291], ["Si", 0.9363, 0.4624, 0.5912], ["Si", 0.0022, 0.0008, 0.7719], ["Si", 0.0411, 0.2195, 0.8097], ["O", 0.2424, 0.1953, 0.6125], ["Si", 0.8942, 0.9084, 0.937], ["O", 0.0712, 0.6669, 0.776], ["Si", 0.6899, 0.8922, 0.6037], ["Si", 0.7128, 0.1252, 0.5605], ["Si", 0.2158, 0.051, 0.6211], ["O", 0.9507, 0.8671, 0.7779], ["O", 0.3557, 0.0273, 0.6365], ["O", 0.8236, 0.4538, 0.8743], ["O", 0.8798, 0.1543, 0.6625], ["Si", 0.9335, 0.7231, 0.7819], ["Si", 0.9518, 0.1032, 0.5056], ["O", 0.4873, 0.2175, 0.8084], ["O", 0.3117, 0.5248, 0.5913], ["O", 0.9248, 0.2716, 0.8339], ["O", 0.0504, 0.072, 0.8118], ["O", 0.0548, 0.2663, 0.7623], ["O", 0.5544, 0.8584, 0.8791], ["O", 0.1562, 0.6294, 0.4327], ["O", 0.3116, 0.5574, 0.9531], ["Si", 0.0903, 0.9505, 0.6922], ["O", 0.944, 0.414, 0.5448], ["O", 0.6821, 0.3166, 0.8347], ["Si", 0.8316, 0.173, 0.9398], ["O", 0.1824, 0.4682, 0.7679], ["O", 0.4721, 0.9838, 0.8141], ["O", 0.9618, 0.2429, 0.4911], ["Si", 0.178, 0.9656, 0.5348], ["Si", 0.3787, 0.1735, 0.6316], ["O", 0.1105, 0.8452, 0.5195], ["O", 0.743, 0.2539, 0.7409], ["O", 0.3028, 0.0063, 0.9635], ["O", 0.4776, 0.6352, 0.5515], ["Si", 0.023, 0.3588, 0.5096], ["O", 0.9356, 0.6968, 0.5341], ["O", 0.4078, 0.7548, 0.6763], ["O", 0.6413, 0.6924, 0.6927], ["Si", 0.9541, 0.7495, 0.8715], ["O", 0.4779, 0.3116, 0.8792], ["O", 0.6162, 0.6411, 0.9897], ["Si", 0.4329, 0.2017, 0.9074], ["Si", 0.6722, 0.351, 0.7137], ["O", 0.3969, 0.3044, 0.5269], ["Si", 0.4578, 0.5443, 0.5886], ["O", 0.9159, 0.0534, 0.9348], ["O", 0.6486, 0.9973, 0.5722], ["Si", 0.5635, 0.7117, 0.8778], ["O", 0.3153, 0.9608, 0.5168], ["O", 0.3008, 0.2804, 0.7459], ["O", 0.1277, 0.6364, 0.992], ["O", 0.8945, 0.3631, 0.6231], ["Si", 0.2007, 0.864, 0.8893], ["Si", 0.8372, 0.0168, 0.6727], ["O", 0.538, 0.6785, 0.832], ["O", 0.2553, 0.6599, 0.7265], ["O", 0.9188, 0.2715, 0.9628], ["O", 0.8341, 0.5673, 0.5879], ["O", 0.6175, 0.2162, 0.5379], ["O", 0.2757, 0.2229, 0.4652], ["O", 0.5646, 0.6173, 0.761], ["O", 0.718, 0.1331, 0.9681], ["O", 0.4782, 0.9931, 0.4604], ["Si", 0.8076, 0.3171, 0.8593], ["O", 0.1832, 0.9684, 0.5833], ["Si", 0.536, 0.3288, 0.8345], ["O", 0.9459, 0.9299, 0.6879], ["O", 0.4762, 0.2085, 0.5985], ["O", 0.643, 0.144, 0.4318], ["O", 0.1597, 0.3393, 0.5239], ["O", 0.2863, 0.1916, 0.9135], ["Si", 0.0791, 0.7166, 0.5381], ["O", 0.3316, 0.6256, 0.7959], ["O", 0.8906, 0.0855, 0.7598], ["O", 0.0851, 0.0739, 0.5238], ["Si", 0.6873, 0.623, 0.7339], ["O", 0.7897, 0.2278, 0.8977], ["O", 0.8482, 0.3623, 0.4312], ["O", 0.1238, 0.151, 0.971], ["O", 0.1476, 0.6115, 0.5132], ["O", 0.927, 0.6409, 0.9033], ["O", 0.5083, 0.8005, 0.5012], ["O", 0.7823, 0.9549, 0.6339], ["O", 0.3583, 0.3732, 0.9977], ["Si", 0.1879, 0.3258, 0.7722], ["O", 0.6986, 0.6508, 0.523], ["O", 0.6733, 0.6628, 0.4304], ["O", 0.7787, 0.505, 0.9488], ["Si", 0.8052, 0.2591, 0.639], ["Si", 0.1868, 0.5871, 0.6069], ["Si", 0.8059, 0.675, 0.5557], ["Si", 0.2075, 0.6096, 0.7684], ["O", 0.5301, 0.34, 0.7256], ["O", 0.8907, 0.858, 0.4231], ["Si", 0.1674, 0.5468, 0.4713], ["O", 0.4237, 0.772, 0.9711], ["O", 0.0932, 0.7938, 0.8658], ["O", 0.4901, 0.4532, 0.8148], ["O", 0.1082, 0.9975, 0.738], ["O", 0.5151, 0.599, 0.6297], ["Si", 0.2669, 0.7234, 0.6839], ["O", 0.314, 0.813, 0.4562], ["Si", 0.5388, 0.7181, 0.6578], ["O", 0.7774, 0.8898, 0.9658], ["O", 0.3999, 0.2334, 0.6747], ["O", 0.4741, 0.074, 0.8883], ["O", 0.8819, 0.8629, 0.8914], ["Si", 0.5553, 0.6649, 0.512], ["Si", 0.4555, 0.9531, 0.8614], ["Si", 0.4026, 0.8904, 0.4844], ["O", 0.8142, 0.6782, 0.755], ["O", 0.0014, 0.8329, 0.9601], ["O", 0.1471, 0.9915, 0.9071], ["O", 0.215, 0.6285, 0.6519], ["O", 0.9237, 0.0202, 0.4679], ["O", 0.1753, 0.2804, 0.82], ["O", 0.1207, 0.0454, 0.6572], ["Si", 0.8014, 0.5641, 0.905], ["O", 0.0372, 0.4571, 0.4682], ["O", 0.1078, 0.0776, 0.4293], ["Si", 0.2104, 0.0886, 0.9367], ["O", 0.2819, 0.4575, 0.4732], ["Si", 0.5057, 0.2881, 0.5591], ["O", 0.5218, 0.5685, 0.4756], ["Si", 0.7551, 0.1105, 0.747], ["Si", 0.4766, 0.5922, 0.7995], ["O", 0.1408, 0.705, 0.5819], ["O", 0.8377, 0.0983, 0.5364], ["Si", 0.2845, 0.3275, 0.4978], ["O", 0.7327, 0.031, 0.7067], ["Si", 0.3549, 0.6869, 0.9374], ["O", 0.7434, 0.1979, 0.6009], ["O", 0.4632, 0.1111, 0.7415], ["O", 0.3194, 0.8991, 0.8638], ["Si", 0.4221, 0.2408, 0.7224], ["O", 0.4915, 0.2256, 0.9517], ["O", 0.721, 0.4847, 0.723], ["O", 0.4533, 0.6573, 0.9035], ["O", 0.1775, 0.8379, 0.6837]]}, "structure_after_r2scan": {"lattice_angstrom": [[11.106, 0.0, 0.0], [0.0, 11.106, 0.0], [0.0, 0.0, 33.317]], "sites_fractional": [["Si", 0.9775, 0.987, 0.4209], ["Ge", 0.2098, 0.1909, 0.4156], ["Si", 0.9576, 0.4405, 0.4165], ["Ge", 0.2431, 0.7511, 0.41], ["Si", 0.5364, 0.0385, 0.4177], ["Ge", 0.7384, 0.2488, 0.4041], ["Si", 0.553, 0.5698, 0.4259], ["Ge", 0.7726, 0.7643, 0.4025], ["Si", 0.1157, 0.3561, 0.3779], ["Ge", 0.38, 0.1207, 0.3756], ["Si", 0.109, 0.879, 0.3749], ["Ge", 0.3943, 0.6305, 0.3784], ["Si", 0.6077, 0.3947, 0.3789], ["Ge", 0.8798, 0.1166, 0.3734], ["Si", 0.6236, 0.8884, 0.3739], ["Ge", 0.8904, 0.6089, 0.374], ["Si", 0.9996, 0.245, 0.3322], ["Ge", 0.2466, 0.9956, 0.3337], ["Si", 0.0057, 0.7449, 0.3328], ["Ge", 0.2499, 0.4968, 0.3378], ["Si", 0.4977, 0.2566, 0.335], ["Ge", 0.7477, 0.0029, 0.3308], ["Si", 0.5057, 0.7551, 0.3332], ["Ge", 0.7444, 0.4979, 0.3336], ["Si", 0.1223, 0.125, 0.2917], ["Ge", 0.3778, 0.375, 0.2917], ["Si", 0.1223, 0.625, 0.2917], ["Ge", 0.3778, 0.875, 0.2917], ["Si", 0.6223, 0.125, 0.2917], ["Ge", 0.8778, 0.375, 0.2917], ["Si", 0.6223, 0.625, 0.2917], ["Ge", 0.8778, 0.875, 0.2917], ["Si", 0.0027, 0.0, 0.25], ["Ge", 0.2472, 0.25, 0.25], ["Si", 0.0027, 0.5, 0.25], ["Ge", 0.2472, 0.75, 0.25], ["Si", 0.5027, 0.0, 0.25], ["Ge", 0.7472, 0.25, 0.25], ["Si", 0.5027, 0.5, 0.25], ["Ge", 0.7472, 0.75, 0.25], ["Si", 0.1223, 0.375, 0.2083], ["Ge", 0.3778, 0.125, 0.2083], ["Si", 0.1223, 0.875, 0.2083], ["Ge", 0.3778, 0.625, 0.2083], ["Si", 0.6223, 0.375, 0.2083], ["Ge", 0.8778, 0.125, 0.2083], ["Si", 0.6223, 0.875, 0.2083], ["Ge", 0.8778, 0.625, 0.2083], ["Si", 0.0027, 0.25, 0.1667], ["Ge", 0.2472, 0.0, 0.1667], ["Si", 0.0027, 0.75, 0.1667], ["Ge", 0.2472, 0.5, 0.1667], ["Si", 0.5027, 0.25, 0.1667], ["Ge", 0.7472, 0.0, 0.1667], ["Si", 0.5027, 0.75, 0.1667], ["Ge", 0.7472, 0.5, 0.1667], ["Si", 0.1223, 0.125, 0.125], ["Ge", 0.3778, 0.375, 0.125], ["Si", 0.1223, 0.625, 0.125], ["Ge", 0.3778, 0.875, 0.125], ["Si", 0.6223, 0.125, 0.125], ["Ge", 0.8778, 0.375, 0.125], ["Si", 0.6223, 0.625, 0.125], ["Ge", 0.8778, 0.875, 0.125], ["Si", 0.0059, 0.9978, 0.0853], ["Ge", 0.2387, 0.2572, 0.082], ["Si", 0.9963, 0.5045, 0.0803], ["Ge", 0.2509, 0.7473, 0.0858], ["Si", 0.4997, 0.0044, 0.0859], ["Ge", 0.7501, 0.2474, 0.0797], ["Si", 0.5086, 0.4921, 0.0836], ["Ge", 0.7443, 0.7562, 0.0819], ["Si", 0.1146, 0.3803, 0.036], ["Ge", 0.3932, 0.1433, 0.0449], ["Si", 0.1237, 0.8698, 0.0448], ["Ge", 0.3789, 0.6185, 0.0475], ["Si", 0.6228, 0.3739, 0.0351], ["Ge", 0.8904, 0.1148, 0.0411], ["Si", 0.608, 0.8829, 0.0424], ["Ge", 0.8795, 0.6423, 0.0375], ["Si", 0.0148, 0.23, 0.9958], ["Ge", 0.2695, 0.9969, 0.0153], ["Si", 0.0314, 0.7445, 0.9976], ["Ge", 0.251, 0.5137, 0.0002], ["Si", 0.4647, 0.284, 0.9952], ["Ge", 0.7387, 0.0047, 0.0017], ["Si", 0.5086, 0.7298, 0.0064], ["Ge", 0.7276, 0.535, 0.998], ["O", 0.2372, 0.7703, 0.9227], ["Si", 0.5073, 0.0933, 0.7846], ["O", 0.5742, 0.8254, 0.6268], ["O", 0.7583, 0.7906, 0.5782], ["O", 0.6496, 0.0666, 0.7793], ["O", 0.5219, 0.4207, 0.5764], ["O", 0.6829, 0.6559, 0.8906], ["O", 0.0628, 0.4966, 0.6031], ["O", 0.6913, 0.3163, 0.6652], ["O", 0.8924, 0.708, 0.8275], ["Si", 0.928, 0.4603, 0.5892], ["Si", 0.9905, 0.0021, 0.77], ["Si", 0.0291, 0.2197, 0.8085], ["O", 0.2319, 0.1912, 0.6098], ["Si", 0.8877, 0.9077, 0.9367], ["O", 0.0625, 0.6685, 0.774], ["Si", 0.6811, 0.8903, 0.6018], ["Si", 0.704, 0.124, 0.5587], ["Si", 0.2069, 0.0471, 0.6187], ["O", 0.9414, 0.8671, 0.7745], ["O", 0.3467, 0.0254, 0.6343], ["O", 0.8109, 0.4548, 0.8725], ["O", 0.8703, 0.1532, 0.6607], ["Si", 0.9244, 0.7237, 0.7803], ["Si", 0.9435, 0.1022, 0.5034], ["O", 0.4776, 0.2205, 0.8055], ["O", 0.3025, 0.5242, 0.5898], ["O", 0.9132, 0.2726, 0.8324], ["O", 0.037, 0.0722, 0.8102], ["O", 0.043, 0.2672, 0.7611], ["O", 0.5467, 0.8608, 0.8764], ["O", 0.1499, 0.6276, 0.4303], ["O", 0.3059, 0.5571, 0.9519], ["Si", 0.0801, 0.9501, 0.6908], ["O", 0.9365, 0.4111, 0.5429], ["O", 0.6711, 0.3114, 0.8348], ["Si", 0.8271, 0.1725, 0.9398], ["O", 0.1707, 0.4682, 0.7682], ["O", 0.4579, 0.9863, 0.8126], ["O", 0.9552, 0.2417, 0.4888], ["Si", 0.1692, 0.9636, 0.5325], ["Si", 0.3673, 0.1719, 0.6297], ["O", 0.1014, 0.8438, 0.517], ["O", 0.7293, 0.2531, 0.7391], ["O", 0.2965, 0.0045, 0.9634], ["O", 0.4698, 0.6328, 0.5499], ["Si", 0.0159, 0.3576, 0.5074], ["O", 0.9264, 0.6952, 0.5317], ["O", 0.3973, 0.7553, 0.6747], ["O", 0.6304, 0.6924, 0.6913], ["Si", 0.9461, 0.7505, 0.8705], ["O", 0.4647, 0.3101, 0.8777], ["O", 0.6118, 0.6437, 0.9878], ["Si", 0.4232, 0.2016, 0.9073], ["Si", 0.6604, 0.3504, 0.7115], ["O", 0.3891, 0.3068, 0.5257], ["Si", 0.4488, 0.5433, 0.5872], ["O", 0.9102, 0.0524, 0.934], ["O", 0.6406, 0.9955, 0.5703], ["Si", 0.5555, 0.714, 0.8764], ["O", 0.3067, 0.9601, 0.5148], ["O", 0.2886, 0.2827, 0.7442], ["O", 0.122, 0.6365, 0.9907], ["O", 0.8851, 0.3614, 0.621], ["Si", 0.1928, 0.8639, 0.8891], ["Si", 0.8268, 0.0162, 0.671], ["O", 0.5286, 0.6788, 0.8307], ["O", 0.246, 0.6528, 0.7245], ["O", 0.9159, 0.2712, 0.962], ["O", 0.8262, 0.5656, 0.5857], ["O", 0.608, 0.2154, 0.5365], ["O", 0.2737, 0.2212, 0.464], ["O", 0.5548, 0.6162, 0.7596], ["O", 0.7142, 0.1331, 0.9681], ["O", 0.4697, 0.9891, 0.4578], ["Si", 0.7973, 0.3166, 0.8591], ["O", 0.1749, 0.9637, 0.5812], ["Si", 0.5257, 0.3277, 0.8337], ["O", 0.9358, 0.9296, 0.6861], ["O", 0.4659, 0.2075, 0.5971], ["O", 0.6373, 0.1391, 0.4299], ["O", 0.1524, 0.3381, 0.5218], ["O", 0.2773, 0.1917, 0.914], ["Si", 0.0702, 0.7149, 0.5354], ["O", 0.3234, 0.6252, 0.7941], ["O", 0.8782, 0.0855, 0.7578], ["O", 0.0753, 0.0719, 0.5228], ["Si", 0.6771, 0.6225, 0.7324], ["O", 0.7853, 0.228, 0.8976], ["O", 0.842, 0.362, 0.4293], ["O", 0.1176, 0.1482, 0.9722], ["O", 0.1392, 0.6105, 0.5106], ["O", 0.9195, 0.6393, 0.9011], ["O", 0.4991, 0.7985, 0.4997], ["O", 0.7727, 0.953, 0.6323], ["O", 0.3539, 0.3732, 0.9957], ["Si", 0.1764, 0.3258, 0.7713], ["O", 0.6898, 0.649, 0.5213], ["O", 0.6648, 0.6627, 0.4293], ["O", 0.7711, 0.5072, 0.9475], ["Si", 0.7957, 0.258, 0.6372], ["Si", 0.1773, 0.5866, 0.6049], ["Si", 0.7972, 0.6735, 0.5537], ["Si", 0.1984, 0.6091, 0.7672], ["O", 0.5176, 0.3397, 0.7224], ["O", 0.8947, 0.8538, 0.4209], ["Si", 0.1597, 0.5454, 0.4688], ["O", 0.4168, 0.7718, 0.9709], ["O", 0.0853, 0.7946, 0.865], ["O", 0.4828, 0.4532, 0.8138], ["O", 0.0963, 0.0026, 0.736], ["O", 0.5045, 0.5987, 0.6284], ["Si", 0.257, 0.7221, 0.6829], ["O", 0.3036, 0.8104, 0.4553], ["Si", 0.5284, 0.7178, 0.6564], ["O", 0.7702, 0.8898, 0.9649], ["O", 0.3829, 0.2314, 0.6731], ["O", 0.4629, 0.0742, 0.8873], ["O", 0.874, 0.8628, 0.8907], ["Si", 0.5462, 0.6629, 0.5101], ["Si", 0.4448, 0.9543, 0.8601], ["Si", 0.394, 0.8886, 0.4825], ["O", 0.8048, 0.6768, 0.7534], ["O", 0.9943, 0.8305, 0.9592], ["O", 0.1407, 0.9917, 0.907], ["O", 0.204, 0.6318, 0.6495], ["O", 0.9166, 0.0197, 0.4657], ["O", 0.1641, 0.278, 0.8187], ["O", 0.1121, 0.0406, 0.6547], ["Si", 0.7925, 0.5652, 0.9037], ["O", 0.0296, 0.456, 0.4663], ["O", 0.1052, 0.077, 0.4294], ["Si", 0.2035, 0.0872, 0.9374], ["O", 0.2742, 0.4564, 0.4711], ["Si", 0.4969, 0.2878, 0.5579], ["O", 0.5128, 0.5667, 0.4739], ["Si", 0.7423, 0.1097, 0.7452], ["Si", 0.4679, 0.5918, 0.7985], ["O", 0.1309, 0.7029, 0.5793], ["O", 0.8282, 0.0987, 0.534], ["Si", 0.2776, 0.3274, 0.496], ["O", 0.7212, 0.031, 0.7045], ["Si", 0.3484, 0.6875, 0.9371], ["O", 0.7344, 0.1957, 0.5992], ["O", 0.4496, 0.1111, 0.7397], ["O", 0.3099, 0.8977, 0.8624], ["Si", 0.4089, 0.2409, 0.7206], ["O", 0.486, 0.2255, 0.9508], ["O", 0.7091, 0.4842, 0.7207], ["O", 0.4462, 0.6611, 0.9025], ["O", 0.1677, 0.8365, 0.6848]]}, "definitions": "The barrier for holes is the channel's valence edge less the insulator's, and that for electrons is the insulator's conduction edge less the channel's. By our own rule, the glass's valence edge passes over one filled level for every 20 anions, which in oxides usually puts it 0.2 to 0.7 eV under the highest, and with nitrogen can put it further. Its conduction edge passes over up to as many empty levels that are spread over fewer than ten atoms.", "run_times": ["r²SCAN and HSE06 on the channel's crystal in our DFT code (8 atoms): 40 s on 16 vCPUs (AMD EPYC).", "melt, quench and vibrations of the glass with PET-MAD, 6 runs (117 atoms): 2,438 to 2,602 s each on 4 vCPUs (AMD EPYC).", "r²SCAN relaxation of the glass in our DFT code, 6 runs (117 atoms): 114 to 294 s each on 16 vCPUs (AMD EPYC, Intel Xeon).", "levels of the glass in our DFT code, once with HSE06 and twice with dielectric-dependent PBE0, 6 runs (117 atoms): 205 to 374 s each on 16 vCPUs (AMD EPYC, Intel Xeon).", "melt and quench of the insulator on the channel with PET-MAD, 10 runs (239 atoms): 703 to 1,711 s each on 16 vCPUs (AMD EPYC, Intel Xeon).", "r²SCAN relaxation of the stack in our DFT code, 10 runs (239 atoms): 153 to 458 s each on 16 vCPUs (AMD EPYC, Intel Xeon)."]}